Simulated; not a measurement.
{"material": "amorphous SiO₂/largely crystalline HfO₂ with an oxide layer of 75% Li and 25% Sr", "family": "dipole layers between amorphous silica and largely crystalline hafnia", "design": {"dopant": "Sr", "codopant": "Li", "share": 75}, "added_cations_1e14_per_cm2": {"Li": 5.44, "Sr": 1.81}, "method": "Learned potentials made this structure. NEP89 quenched the two films, and PET-MAD relaxed them, and then, with every mass set to 25 u, melted the middle of the stack at 5000 K, held it at 3200 K for 4.5 ps, cooled it to 1400 K in 9 ps and then to 100 K, and relaxed it. r²SCAN at 500 eV (PAW, Γ point, dipole correction) then relaxed it for up to 12 steps, towards 0.12 eV/Å. Atoms tagged 0 stayed where the potentials put them, and those tagged 2 moved as one body. The undoped stacks' and crystalline oxides' values were calculated beforehand in the DFT code, with the same PAW files. A threshold shift is the vacuum step of a blank, which is the same stack with a layer of HfO₂, less this stack's.", "check_against_measurements": "This method missed its check: for six elements, differences between mean shifts were 0.32 V off, where 0.25 was allowed and predicting no change gives 0.44. That supports a large change's direction, and not its size. The other quantities are unchecked. No measured shift was compared for Li. Measured with Sr alone, in other stacks: the most negative of five caps of unknown dose (Kirsch et al., Applied Physics Letters, 2008), whose shifts were 0.25 to 0.6 V in size (Sivasubramani et al., VLSI Symposium 2007).", "limits": "There is no silicon channel, gate metal or fixed charge, and the layer was put at the interface by hand. The potentials have no explicit long-range electrostatics. PET-MAD's energies favour large dipoles more than r²SCAN's do, so it probably exaggerates differences between layers. The slab's free faces can set its gap. The melt's height is fixed by an assumed volume for each oxide, which the added thickness mostly repeats.", "note": "This is one small glass. Its step scatters from glass to glass by 0.6 to 1.2 V, depending on the layer, so only the mean of many is a prediction. A state's shares are as the DFT code divides it among the atoms, and another division would give other shares.", "zero_of_the_shifts": "The blank only adds HfO₂ to HfO₂, which should shift nothing, yet its vacuum step lies 0.26 ± 0.05 V from that of the stack with no layer, for an unknown cause. So the zero of these shifts is unsure by about that much, and those from the blank were mostly more negative than the measured ones.", "threshold_shift_of_all_cells_V": {"mean": -1.035, "standard_error": 0.076, "cells": 128, "mean_from_the_stack_with_no_layer": -0.77}, "r2SCAN": {"vacuum_step_hafnia_less_silica_eV": -1.786, "slab_gap_eV": 3.699, "highest_filled_state_shares": {"O": 0.93, "Si": 0.02, "Hf": 0.0, "Li": 0.03, "Sr": 0.01}, "lowest_empty_state_shares": {"O": 0.41, "Si": 0.0, "Hf": 0.59, "Li": 0.0, "Sr": 0.0}, "threshold_shift_V": 0.641, "largest_force_left_eV_per_angstrom": 0.074, "dopants": {"Li": {"effective_coordination_number": 3.65, "oxygen_bond_angstrom": 2.047, "share_of_its_oxygens_on_Si": 0.53, "share_of_its_oxygens_on_Hf": 0.58}, "Sr": {"effective_coordination_number": 5.03, "oxygen_bond_angstrom": 2.518, "share_of_its_oxygens_on_Si": 1.0, "share_of_its_oxygens_on_Hf": 0.11}}, "Si_O_Si_bridges": 42, "oxygens_on_one_Si": 12, "O_O_bonds": 0}, "structure_from_the_learned_potentials": {"cell_angstrom": [10.5, 10.5, 28.0], "elements": "O O O O O O O O O Si O O Si Si O Si Si Si O O O O O O O Si O O O O O Si O O O O O O O O O O Si Si Si O Si O O O Si O O O Si Si O O Si Si Si O Si O Si Si O O Si O Si Si O Hf O O Hf Hf Hf O O Hf Hf O O O O Hf O O O O Hf Hf Hf Hf Hf O O O O Hf Hf O O O Hf O Hf O O O Hf Hf O O Hf O O Hf O Hf O O O Hf Hf O O O O O O Hf O O O O O O O O O O Li O Li Li Li Li Sr Sr O Li O O O", "tags": "0110111011010100010100100010011100100001110011011111110100010000010011112111221212211112112211111122211222221222112122222212122111112212221211111111111111111", "positions_angstrom": [[2.528, 2.356, 7.84], [4.983, 5.911, 14.266], [9.576, 0.402, 10.645], [9.384, 2.866, 5.567], [1.741, 4.004, 12.274], [10.095, 5.726, 12.831], [0.664, 1.498, 12.506], [5.701, 1.542, 8.225], [5.311, 1.776, 10.679], [2.374, 8.56, 9.645], [9.777, 0.232, 5.836], [2.522, 7.832, 11.06], [1.121, 2.605, 8.614], [9.635, 1.364, 11.941], [4.651, 5.591, 5.297], [5.046, 5.304, 8.451], [5.757, 1.38, 6.612], [10.073, 9.562, 9.816], [10.267, 6.33, 7.652], [8.775, 0.809, 13.169], [6.161, 8.542, 7.954], [0.676, 4.146, 8.457], [5.132, 8.074, 13.108], [8.3, 8.687, 6.285], [2.06, 7.514, 8.438], [2.782, 2.344, 6.221], [3.138, 1.746, 12.098], [6.246, 7.569, 5.512], [6.214, 5.723, 7.419], [9.754, 8.224, 10.626], [1.228, 9.716, 9.676], [8.238, 3.94, 10.817], [2.756, 3.814, 5.533], [6.211, 10.37, 6.138], [7.506, 2.916, 9.766], [10.495, 1.789, 7.772], [9.468, 9.701, 8.291], [2.093, 6.323, 6.128], [4.251, 1.66, 5.999], [3.838, 9.133, 9.14], [1.385, 2.335, 10.171], [5.877, 8.718, 10.663], [6.706, 8.83, 6.458], [8.045, 3.649, 6.153], [5.232, 7.497, 14.661], [5.27, 2.802, 13.111], [3.29, 5.213, 6.116], [9.505, 8.911, 14.272], [9.227, 2.912, 11.635], [4.886, 6.649, 9.404], [1.736, 2.453, 11.753], [5.272, 4.037, 9.402], [5.178, 0.106, 12.564], [7.453, 9.162, 12.636], [1.117, 7.121, 7.166], [4.742, 1.613, 12.161], [1.428, 1.684, 5.572], [7.371, 4.934, 5.325], [9.78, 4.975, 8.419], [0.918, 4.995, 13.451], [6.162, 5.963, 5.814], [6.855, 2.518, 6.177], [9.676, 9.382, 6.72], [8.59, 4.231, 7.593], [10.389, 1.69, 6.14], [5.213, 8.294, 9.248], [3.717, 4.89, 7.646], [0.492, 8.458, 6.475], [5.913, 9.203, 12.214], [9.158, 5.038, 9.92], [5.967, 2.553, 9.467], [8.31, 9.892, 13.841], [3.59, 9.033, 22.703], [5.364, 4.006, 14.657], [0.123, 0.5, 18.961], [8.892, 0.238, 17.07], [1.841, 2.632, 22.273], [1.842, 7.881, 22.27], [3.357, 4.161, 17.387], [7.093, 6.592, 22.639], [3.534, 5.406, 19.088], [3.59, 5.217, 21.172], [5.342, 7.88, 22.271], [9.196, 3.185, 17.694], [2.015, 6.198, 13.67], [7.195, 5.399, 19.033], [0.078, 8.176, 18.916], [0.095, 10.468, 21.172], [8.995, 8.281, 16.954], [6.573, 7.757, 15.512], [0.089, 3.783, 22.696], [5.34, 9.348, 20.883], [2.001, 1.471, 18.538], [5.346, 1.152, 18.584], [5.394, 6.533, 18.574], [0.072, 9.49, 17.419], [7.53, 4.238, 17.226], [8.792, 5.745, 16.867], [0.092, 6.594, 22.639], [3.593, 1.343, 22.645], [1.842, 4.097, 20.881], [7.214, 9.396, 16.807], [3.43, 9.265, 17.079], [8.844, 9.352, 20.879], [1.844, 1.37, 20.691], [8.845, 6.622, 20.685], [8.841, 2.63, 22.266], [0.092, 9.035, 22.697], [8.67, 1.521, 18.545], [7.089, 3.781, 22.692], [5.338, 1.369, 20.685], [7.093, 1.342, 22.636], [8.885, 6.868, 18.512], [1.735, 6.783, 18.531], [5.341, 6.62, 20.687], [7.104, 0.106, 19.032], [5.34, 2.631, 22.266], [8.841, 4.1, 20.878], [8.847, 1.372, 20.683], [0.091, 5.216, 21.171], [1.844, 6.619, 20.688], [7.092, 10.465, 21.17], [6.861, 7.858, 18.287], [3.592, 3.784, 22.698], [7.181, 3.848, 15.308], [7.091, 5.217, 21.171], [3.592, 10.466, 21.176], [0.091, 5.623, 19.01], [3.785, 3.339, 15.601], [1.609, 8.185, 16.896], [2.06, 5.616, 16.941], [3.53, 0.042, 19.002], [1.844, 9.345, 20.879], [8.843, 7.884, 22.267], [3.846, 2.537, 18.556], [3.591, 6.592, 22.643], [0.092, 1.342, 22.642], [5.339, 4.098, 20.876], [1.873, 0.179, 16.968], [7.092, 9.033, 22.696], [6.774, 2.476, 18.101], [1.618, 3.002, 17.388], [3.77, 7.825, 18.38], [7.285, 10.25, 15.03], [8.671, 7.254, 15.362], [7.46, 4.833, 11.857], [1.78, 2.847, 15.348], [2.356, 6.787, 15.452], [8.685, 4.453, 13.367], [8.964, 6.497, 11.28], [0.622, 8.05, 12.661], [3.808, 6.076, 11.937], [3.951, 8.12, 15.469], [0.164, 4.329, 16.761], [0.578, 4.083, 14.721], [5.356, 5.066, 17.117], [5.274, 10.276, 17.05]]}, "structure_after_r2SCAN": {"cell_angstrom": [10.5, 10.5, 28.0], "elements": "O O O O O O O O O Si O O Si Si O Si Si Si O O O O O O O Si O O O O O Si O O O O O O O O O O Si Si Si O Si O O O Si O O O Si Si O O Si Si Si O Si O Si Si O O Si O Si Si O Hf O O Hf Hf Hf O O Hf Hf O O O O Hf O O O O Hf Hf Hf Hf Hf O O O O Hf Hf O O O Hf O Hf O O O Hf Hf O O Hf O O Hf O Hf O O O Hf Hf O O O O O O Hf O O O O O O O O O O Li O Li Li Li Li Sr Sr O Li O O O", "tags": "0110111011010100010100100010011100100001110011011111110100010000010011112111221212211112112211111122211222221222112122222212122111112212221211111111111111111", "positions_angstrom": [[2.528, 2.356, 7.84], [5.148, 5.684, 14.044], [9.575, 0.358, 10.656], [9.384, 2.866, 5.567], [1.742, 3.963, 12.16], [10.102, 5.653, 12.898], [0.697, 1.449, 12.49], [5.701, 1.542, 8.225], [5.253, 1.704, 10.62], [2.386, 8.55, 9.644], [9.777, 0.232, 5.836], [2.559, 7.795, 11.041], [1.121, 2.605, 8.614], [9.661, 1.328, 11.941], [4.651, 5.591, 5.297], [5.046, 5.304, 8.451], [5.757, 1.38, 6.612], [10.08, 9.532, 9.812], [10.267, 6.33, 7.652], [8.818, 0.794, 13.193], [6.161, 8.542, 7.954], [0.676, 4.146, 8.457], [5.283, 7.916, 12.978], [8.3, 8.687, 6.285], [2.06, 7.514, 8.438], [2.782, 2.344, 6.221], [3.167, 1.709, 12.138], [6.246, 7.569, 5.512], [6.214, 5.723, 7.419], [9.782, 8.176, 10.602], [1.235, 9.7, 9.687], [8.254, 3.901, 10.823], [2.756, 3.814, 5.533], [6.211, 10.37, 6.138], [7.494, 2.878, 9.794], [10.495, 1.789, 7.772], [9.468, 9.701, 8.291], [2.093, 6.323, 6.128], [4.251, 1.66, 5.999], [3.842, 9.138, 9.142], [1.411, 2.268, 10.149], [5.955, 8.712, 10.589], [6.706, 8.83, 6.458], [8.045, 3.649, 6.153], [5.446, 7.24, 14.47], [5.436, 2.633, 13.028], [3.29, 5.213, 6.116], [9.588, 8.864, 14.194], [9.259, 2.874, 11.623], [4.874, 6.648, 9.394], [1.767, 2.391, 11.722], [5.279, 4.036, 9.409], [5.161, -0.023, 12.515], [7.538, 9.161, 12.533], [1.117, 7.121, 7.166], [4.767, 1.499, 12.121], [1.428, 1.684, 5.572], [7.371, 4.934, 5.325], [9.78, 4.975, 8.419], [0.96, 4.89, 13.4], [6.162, 5.963, 5.814], [6.855, 2.518, 6.177], [9.676, 9.382, 6.72], [8.59, 4.231, 7.593], [10.389, 1.69, 6.14], [5.212, 8.291, 9.23], [3.717, 4.89, 7.646], [0.492, 8.458, 6.475], [5.99, 9.132, 12.146], [9.163, 5.006, 9.925], [5.956, 2.536, 9.473], [8.375, 9.835, 13.779], [3.797, 8.594, 22.484], [5.553, 3.821, 14.568], [0.321, 0.076, 18.753], [9.106, -0.157, 16.858], [2.048, 2.194, 22.054], [2.048, 7.443, 22.051], [3.509, 3.746, 17.163], [7.3, 6.154, 22.42], [3.761, 4.957, 18.874], [3.797, 4.779, 20.953], [5.548, 7.442, 22.052], [9.408, 2.769, 17.498], [2.074, 6.08, 13.587], [7.375, 4.961, 18.81], [0.27, 7.761, 18.701], [0.301, 10.029, 20.953], [9.178, 7.875, 16.762], [6.832, 7.452, 15.26], [0.296, 3.344, 22.477], [5.547, 8.909, 20.664], [2.188, 1.066, 18.316], [5.55, 0.748, 18.37], [5.58, 6.093, 18.348], [0.263, 9.084, 17.198], [7.763, 3.817, 17.007], [9.014, 5.336, 16.677], [0.299, 6.155, 22.42], [3.799, 0.904, 22.426], [2.048, 3.658, 20.662], [7.416, 9.026, 16.629], [3.628, 8.881, 16.945], [9.05, 8.913, 20.66], [2.05, 0.932, 20.472], [9.051, 6.184, 20.466], [9.048, 2.192, 22.046], [0.299, 8.596, 22.478], [8.874, 1.105, 18.331], [7.295, 3.342, 22.473], [5.545, 0.93, 20.466], [7.299, 0.903, 22.417], [9.071, 6.458, 18.298], [1.925, 6.384, 18.329], [5.548, 6.181, 20.468], [7.314, -0.32, 18.81], [5.546, 2.193, 22.047], [9.047, 3.661, 20.659], [9.054, 0.933, 20.464], [0.297, 4.778, 20.952], [2.05, 6.18, 20.468], [7.298, 10.026, 20.951], [7.031, 7.428, 18.073], [3.798, 3.345, 22.479], [7.426, 3.575, 15.073], [7.297, 4.778, 20.951], [3.798, 10.027, 20.957], [0.294, 5.195, 18.804], [3.905, 3.052, 15.347], [1.813, 7.793, 16.706], [2.254, 5.24, 16.748], [3.72, -0.372, 18.808], [2.051, 8.907, 20.66], [9.049, 7.445, 22.048], [4.043, 2.104, 18.289], [3.798, 6.153, 22.423], [0.298, 0.903, 22.423], [5.546, 3.659, 20.657], [2.074, -0.213, 16.765], [7.298, 8.594, 22.477], [6.979, 2.055, 17.867], [1.785, 2.61, 17.192], [3.957, 7.399, 18.216], [7.313, 10.084, 14.963], [8.852, 6.942, 15.094], [7.486, 4.786, 11.876], [1.894, 2.572, 15.096], [2.549, 6.496, 15.33], [8.7, 4.286, 13.388], [8.968, 6.462, 11.285], [0.691, 7.958, 12.614], [3.812, 5.946, 11.838], [4.19, 7.779, 15.353], [0.33, 4.012, 16.601], [0.699, 3.895, 14.62], [5.549, 4.665, 16.83], [5.46, 9.85, 16.9]]}, "run_times": ["melt and quench of 2 cells with the learned potential PET-MAD, 64 runs (157 atoms): 3,216 to 5,076 s each on 4 vCPUs (AMD EPYC).", "r²SCAN relaxation, 128 runs (157 atoms): 80 to 782 s each on 16 vCPUs (AMD EPYC, Intel Xeon).", "HSE06 single point, 4 runs (157 atoms): 375 to 654 s each on 16 vCPUs (AMD EPYC)."]}